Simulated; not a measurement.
{"formula": "C6H6Li2O6", "space_group": "C2/m", "property": "band gap under pressure", "method": {"name": "r²SCAN+rVV10, from cells of slightly less and more volume with the shape and atoms relaxed, at 0 K", "program": "dft", "known_error": "In our tests of r²SCAN on nine mostly stiff crystals without moments, the gap's dE/d ln V was on average 1.0 eV from the measured one and its dE/dP 7 meV per GPa, though a soft crystal's error per GPa can be many times that."}, "notes": ["The remaining notes are on the crystal's structure and ground state.", "The gap in r²SCAN+rVV10 is typically 20 to 30% too narrow, by our tests."], "caution": "Some of these results are doubtful; see the notes after them.", "values": {"gap_slope_with_pressure_meV_per_GPa": -15.5, "gap_slope_with_log_volume_eV": 0.54, "least_direct_gap_slope_with_log_volume_eV": 0.5, "hydrostatic_bulk_modulus_GPa": 34.8}, "structure": {"cell": {"a": 15.827, "b": 6.237, "c": 7.889, "beta": 116.31}, "sites": [["Li", "4i", 0.101, 0, 0.0493], ["Li", "4i", 0.2828, 0, 0.9333], ["H", "4i", 0.1649, 0, 0.5212], ["H", "4i", 0.4874, 0, 0.1684], ["H", "8j", 0.175, 0.3175, 0.2933], ["H", "8j", 0.2445, 0.174, 0.2476], ["C", "4i", 0.0165, 0, 0.336], ["C", "4i", 0.0832, 0, 0.6795], ["C", "4i", 0.0948, 0, 0.5143], ["C", "4i", 0.4112, 0, 0.3355], ["C", "4i", 0.4179, 0, 0.5345], ["C", "4i", 0.493, 0, 0.3106], ["O", "4i", 0.0213, 0, 0.1817], ["O", "4i", 0.1491, 0, 0.8456], ["O", "4i", 0.3287, 0, 0.2012], ["O", "4i", 0.3405, 0, 0.5454], ["O", "8j", 0.1857, 0.256, 0.1901]], "relaxed_in": "r²SCAN+rVV10", "starting_structure": "a measured one from the Crystallography Open Database"}, "ground_state": {"method": "r²SCAN+rVV10", "program": "dft", "energy_above_hull_meV_per_atom": 170, "band_gap_eV": 1.72, "magnetic_order": "none"}, "notes_on_the_results": {"notes": ["With 2% less and more volume (steps of 0.02 in ln V), and the shape and atoms relaxed, the pressure changes by +0.74 and −0.65 GPa, which is a bulk modulus of 34.8 GPa. Each 1% of volume changes a by 0.21%, b by 0.65% and c by 0.13%, and the angles too.", "The r²SCAN+rVV10 gap changes by −9 meV when squeezed and by +12 meV when stretched, so dE/d ln V is 0.54 eV and dE/dP is −15.5 meV per GPa.", "The least direct gap changes by −8 meV when squeezed and by +11 meV when stretched, so its dE/d ln V is 0.50 eV and its dE/dP is −14.2 meV per GPa.", "A slope of under 1 eV in the volume is within the method's error, so even its sign is unsure."]}, "run_times": {"this_property": ["r²SCAN+rVV10 relaxation in a fixed cell, 7 runs (40 atoms, 120 k-points): from 11 s (4 steps) to 21 s (5 steps) on 16 vCPUs (AMD EPYC), summing to 1.9 min.", "r²SCAN+rVV10 single point with band energies, 3 runs (40 atoms, 36 k-points): from 5 s (bands at 36 k-points) to 7 s (bands at 52 k-points) on 16 vCPUs (AMD EPYC), summing to 18 s.", "Together these used 35 vCPU-minutes."]}}